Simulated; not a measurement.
{"formula": "InCrTeO6", "space_group": "P-31c", "property": "orbital make-up of the electronic states", "method": {"name": "r²SCAN+U (U = 1 eV on Cr), with Löwdin's projections of the states", "program": "our DFT code", "known_error": "In our tests on eleven compounds of Cr to Ni, VASP's U, which acts on other orbitals than our DFT code's, gave the d states 1 to 9 points more of the valence edge, in one made the lowest empty state another band's, and moved the d states' centre up by up to 0.4 eV and the anion's p down by up to 0.6 in the five where those were compared, while another choice of orbitals often changes a share by 10 to 60% of itself."}, "notes": ["Our DFT code projects the states on free atoms' orbitals, made orthogonal by Löwdin's method, and our own script averages over energy, so counts and shares are approximate.", "A shell's centre is the mean energy of the middle 80% of its filled states, over all its element's atoms, and its marks are the means around their 10% and 90% points. Its count includes its share of the bonds, so a formally empty shell has one too.", "What a shell has below the lowest energy that is counted, as in the 2s bands of N, O and F, is left out, so its count can be short.", "Energies are from the valence-band top, and states are counted down to −12 eV, or −17 for In 5s and Te 5s. A shell may have gaps between its marks, so its centre is a mean and needn't be a level. Weight in a distant band can pull a mark far out, and the centre too.", "The U lowers the filled states of the shell that it acts on and raises the empty ones, so these figures depend on its size.", "The shares of the highest filled and the lowest empty state are means over any states that are degenerate with them. Those within 0.3 eV can differ, since a flatter band nearby can outweigh that state.", "The rest of the states lies in shells that aren't named, such as most elements' outer s, or in no orbital, as between the atoms. Most metals' empty p shells aren't projected on, so their neighbours' counts and shares take in part of that weight.", "These states are calculated without spin–orbit coupling, which would split In 5p and Te 5p.", "The remaining notes are on the crystal's structure and ground state.", "In our tests on oxides, the gap in r²SCAN with a U missed measured ones by 0.5 eV on average, and was about as often too wide as too narrow.", "r²SCAN+U can choose the wrong magnetic order, or give one to a crystal that really has none."], "values": {"filled_shells": {"In 5s": {"electrons_per_atom": 0.5, "centre_eV": -6.18, "lower_mark_eV": -8.3, "upper_mark_eV": -3.5}, "In 5p": {"electrons_per_atom": 0.7, "centre_eV": -4.69, "lower_mark_eV": -7.5, "upper_mark_eV": -2.6}, "Cr 3d": {"electrons_per_atom": 4.1, "centre_eV": -2.08, "lower_mark_eV": -5.4, "upper_mark_eV": -0.2}, "Te 5s": {"electrons_per_atom": 0.7, "centre_eV": -10.18, "lower_mark_eV": -11.1, "upper_mark_eV": -7.3}, "Te 5p": {"electrons_per_atom": 1.2, "centre_eV": -6.24, "lower_mark_eV": -7.2, "upper_mark_eV": -4.1}, "O 2p": {"electrons_per_atom": 5.0, "centre_eV": -3.44, "lower_mark_eV": -6.5, "upper_mark_eV": -1.4}}, "shares_within_0.3_eV_of_the_valence_band_top_percent": {"Cr 3d": 53, "O 2p": 43, "Te 5p": 1, "the rest": 2}, "shares_within_0.3_eV_of_the_conduction_band_bottom_percent": {"O 2p": 26, "In 5s": 24, "Te 5s": 17, "Cr 3d": 2, "In 5p": 1, "the rest": 29}, "shares_of_the_highest_filled_state_percent": {"Cr 3d": 50, "O 2p": 48, "the rest": 2}, "shares_of_the_lowest_empty_state_percent": {"In 5s": 26, "O 2p": 23, "Te 5s": 17, "Cr 3d": 2, "the rest": 32}}, "structure": {"cell": {"a": 5.097, "c": 9.161}, "sites": [["In", "2b", 0, 0, 0], ["Cr", "2c", "1/3", "2/3", 0.25], ["Te", "2d", "2/3", "1/3", 0.25], ["O", "12i", 0.0077, 0.3594, 0.6351]], "relaxed_in": "r²SCAN+U (U = 1 eV on Cr)", "starting_structure": "a calculated one from the Open Quantum Materials Database"}, "ground_state": {"method": "r²SCAN+U", "program": "our DFT code", "energy_above_hull_meV_per_atom": 13, "magnetic_order": "antiferromagnetic"}, "run_times": {"this_property": ["Our DFT code, r²SCAN+U single point with density of states (36 atoms, 45 k-points, 462-point k-mesh for the density of states, spin-polarised): 2.3 min on 16 vCPUs (AMD EPYC)."]}}